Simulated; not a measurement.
{"formula": "Zn2Sc2O5", "space_group": "R3m", "property": "spontaneous polarisation and its reversal", "method": {"name": "r²SCAN, by the Berry phase along a path from a relaxed non-polar structure, at 0 K", "program": "The DFT code, with our own scripts for that structure, the path, the branch and the barrier", "known_error": "In our tests on 22 ferroelectric phases, the polarisation at 0 K was typically 28% from the one measured at finite temperature and usually too high, by half or more in all five with barriers under 5 meV per atom. At worst it was 6.6 times the measured one in SrBi₂Ta₂O₉ and 3.5 times in Sn₂P₂S₆, or 1.9 and 2.3 times other published values, which we took up only after seeing those misses. No measurement tests the barrier or the field."}, "notes": ["The polarisation by this route is the change from the reference, a non-polar structure halfway to the reversed crystal, on the one branch that the Berry phase follows over 7 points of a path from there to the crystal, which are interpolated and not relaxed. It is the charge that this route carries, and one that moves other atoms, or turns whole molecules, can give another size or the opposite sign.", "The reference was relaxed with its symmetry held, and is given with its own axes, origin and order of sites.", "Of three far references that were found, DFT was given only the two that a learned potential, PET-OMat, chose after relaxing each itself. No value here is the potential's.", "The remaining notes are on the crystal's structure and ground state.", "The gap in r²SCAN is typically 20 to 30% too narrow, by our tests."], "caution": "Some of these results are doubtful; see the notes after them.", "structure": {"cell": {"a": 3.341, "c": 34.065}, "sites": [["Zn", "3a", 0, 0, 0], ["Zn", "3a", 0, 0, 0.1607], ["Sc", "3a", 0, 0, 0.4138], ["Sc", "3a", 0, 0, 0.5801], ["O", "3a", 0, 0, 0.0808], ["O", "3a", 0, 0, 0.2181], ["O", "3a", 0, 0, 0.3516], ["O", "3a", 0, 0, 0.4765], ["O", "3a", 0, 0, 0.9427]], "relaxed_in": "r²SCAN", "starting_structure": "a calculated one from the Alexandria database"}, "values": {"spontaneous_polarisation_μC_per_cm2": null, "switching_barrier_upper_bound_meV_per_atom": 153, "polar_well_depth_upper_bound_meV_per_atom": 147, "ideal_switching_field_upper_bound_MV_per_cm": null, "polarisation_by_this_route_μC_per_cm2": 1.7, "its_components_along_the_axes_μC_per_cm2": {"c": -1.7}, "quanta_between_branches_μC_per_cm2": {"c": 497}, "shifts_along_the_polarisation_Å": {"Zn1": 0.06, "Zn2": -0.04, "Sc1": 0.0, "Sc2": 0.02, "O1": -0.01, "O2": -0.04, "O3": 0.0, "O4": -0.01, "O5": 0.05}, "reference_band_gap_eV": 2.16, "reference_energy_above_the_crystal_meV_per_atom": 147, "reference_structure": {"space_group": "C2/m", "cell": {"a": 4.98, "b": 3.807, "c": 11.258, "beta": 94.95}, "sites": [["Zn", "4i", 0.3619, 0, 0.7634], ["Sc", "2a", 0, 0, 0], ["Sc", "2c", 0, 0, 0.5], ["O", "2b", 0, 0.5, 0], ["O", "4i", 0.0139, 0, 0.1867], ["O", "4i", 0.367, 0, 0.5911]]}}, "ground_state": {"method": "r²SCAN", "program": "dft", "energy_above_hull_meV_per_atom": 106, "magnetic_order": "none"}, "notes_on_the_results": {"notes": ["The polarisation is given as this route's and not as the crystal's, since the route carries so little charge for its barrier that a field is unlikely to drive it.", "The shifts of the crystal's sites run from the reference to the crystal, and are measured from the mean of the O atoms. The largest shift in any direction is 0.86 Å, of O.", "The path has a hump, 72% of the way from the crystal to the reference. It may be far smaller or absent on a better path, and another route could be easier. Without the hump, the barrier would be the reference's own height.", "No switching field is given, since that needs a clear barrier, and a polarisation that is sizeable and grows steadily all along the path.", "The path has a gap at every point that was calculated.", "Another reference, in space group C2/m, lies 162 meV per atom above the crystal. Its unrelaxed path's barrier is 261 meV per atom. By that route the polarisation would be 81.2 μC/cm² along +c, since other atoms end in other places, and so more or less charge is carried across the crystal.", "The search went on to far references, which take a large shear, or a shift of over 1.2 Å for some atom or 0.56 Å as a root mean square. Their paths' values are printed only for comparison, since a real crystal may well not switch by so long a route.", "A far one, in space group C2/m, lies 147 meV per atom above the crystal. Its unrelaxed path's barrier is 498 meV per atom, and it carries 164 μC/cm²."]}, "run_times": {"this_property": ["r²SCAN relaxation, 4 runs (9 atoms): from 7 s (98 k-points, 2 steps) to 18 s (98 k-points, 9 steps) on 4 vCPUs (AMD EPYC), summing to 52 s.", "r²SCAN relaxation, 5 runs (9 atoms): from 6 s (96 k-points, 3 steps) to 12 s (400 k-points, 2 steps) on 16 vCPUs (AMD EPYC), summing to 47 s.", "r²SCAN single point, 3 runs (9 atoms, 384 k-points): 12 to 16 s each on 4 vCPUs (AMD EPYC), summing to 42 s.", "r²SCAN single point with band energies, 8 runs (9 atoms): from 4 s (100 k-points, bands at 5 k-points) to 18 s (100 k-points, bands at 182 k-points) on 4 vCPUs (AMD EPYC), summing to 70 s.", "r²SCAN single point with Berry-phase polarisation, 16 runs (9 atoms, 9×9×9 k-mesh): 19 to 54 s each on 16 vCPUs (AMD EPYC), summing to 9.6 min.", "r²SCAN single point with Berry-phase polarisation, 9 runs (9 atoms): from 35 s (9×9×9 k-mesh) to 68 s (8×8×8 k-mesh) on 4 vCPUs (AMD EPYC), summing to 7.5 min.", "The learned potential PET-OMat, screening of polarisation-switching paths (9 atoms, 3 paths): 2.6 min on 4 vCPUs (AMD EPYC).", "Together these used 3.6 vCPU-hours."]}}